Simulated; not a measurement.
{"formula": "NdGdCu2O2S2", "space_group": "P4mm", "property": "band gap", "method": {"name": "HSE06, without phonons or spin–orbit coupling", "program": "our DFT code", "known_error": "In our tests on 80 compounds of Cu or Ag, HSE06 missed the measured gap by 0.35 eV on average, and was usually too narrow."}, "notes": ["Whether the gap is direct is judged in the zone of the magnetic cell, which is twice as large as the crystal's primitive cell and folds its bands.", "Real 4f levels can lie within the gap, and absorb light below it.", "HSE06 with spin–orbit coupling isn't set up here for magnets.", "The remaining notes are on the crystal's structure and ground state.", "Nd is calculated as trivalent, with its 4f electrons held in the core, so their moment and levels are left out. Its PAW file is pslibrary's, regenerated with an added f projector that was set by agreement with VASP.", "r²SCAN can choose the wrong magnetic order, or give one to a crystal that really has none."], "structure": {"cell": {"a": 3.886, "c": 8.416}, "sites": [["Nd", "1a", 0, 0, 0], ["Gd", "1b", 0.5, 0.5, 0.2866], ["Cu", "2c", 0.5, 0, 0.6418], ["O", "2c", 0.5, 0, 0.1505], ["S", "1a", 0, 0, 0.4781], ["S", "1b", 0.5, 0.5, 0.8123]], "relaxed_in": "r²SCAN", "starting_structure": "a calculated one from the Open Quantum Materials Database"}, "values": {"band_gap_eV": 2.8, "gap_type": "direct", "least_direct_gap_eV": 2.8, "band_gap_with_spin_orbit_eV": null}, "ground_state": {"method": "r²SCAN", "program": "our DFT code", "energy_above_hull_meV_per_atom": 14, "band_gap_eV": 2.03, "magnetic_order_without_the_4f_moments_of_Nd": "antiferromagnetic"}, "run_times": {"this_property": ["Our DFT code, HSE06 single point with band energies (16 atoms, 32 k-points, bands at 1 k-point, spin-polarised): 3.4 min on 16 vCPUs (Intel Xeon)."]}}